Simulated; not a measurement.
{"film": "amorphous Ga–Zn oxide (Ga:Zn = 1:5)", "defect": "one H in an oxygen vacancy", "method": "Plane-wave PAW DFT in VASP 6.6.1, with the potentials In_d, Ga_d_GW, Zn, O and H, at 450 eV, in a periodic amorphous cell of about 72 metal atoms, made self-consistent at the one k-point (¼, ¼, ¼). Each run begins with a rough one in PBEsol, which in a charged cell gives a BRMIX warning, as it starts from neutral atoms. Every run is a single point at a structure that r²SCAN relaxed in our DFT code, in a cell that a learned potential had quenched. A defect's structure is a minimum from a search about one site. It needn't be the lowest there, nor its charge the stable one. The cell has one defect for about 100 O, and a uniform background cancels any charge. Its O are matched to the perfect film's by the least movement, which also names any vacant site, and a distance from the defect is from the nearest of that site and its H. r²SCAN and LAK are meta-GGAs, and HSE06 is a screened hybrid. A hyperfine coupling, as ESR or ENDOR sees it, is between the cell's one unpaired electron and a nucleus, with the atoms at rest, scalar relativity and no spin–orbit coupling. It has an isotropic (Fermi contact) part and a dipolar one, and its principal values include both. The core's polarisation is included for O, and left out for the metals. The nuclear g-factors are 5.586 for ¹H, −0.758 for ¹⁷O, 1.231 for ¹¹⁵In, 1.344 for ⁶⁹Ga and 0.350 for ⁶⁷Zn, from PySCF's table. An atom's spin is that within its own sphere, so the atoms' spins add up to less than one, and H's small sphere holds only about 37% of a neutral H atom's. The spread is the share of the atoms over which the spin lies, by the participation ratio of their spins' sizes. The pattern's standard deviation is that in field of all the ESR lines together, resolved splittings included, from the couplings of all the cell's In, Ga and H, taken as those isotopes, over all directions, at a g of 2 and in a much greater field. It isn't one line's width, and where one nucleus gives most of it, ESR may see separate lines. In, Ga and Zn count as bonded to O within 2.65, 2.35 and 2.5 Å, and to H within 2.45, 2.2 and 2.25, and H to O within 1.3.", "film's_making": "The film is modelled by 7 cubic, periodic and stoichiometric cells of 150 atoms, with no surface and no hydrogen of their own. A learned potential cooled each from a melt, at 30 K/ps from 1,900 to 700 K, at no pressure. Most compositions were cooled more slowly, but those like this one then tend to crystallise. 1 more of this film's cells was dropped for beginning to crystallise. r²SCAN relaxed the cells to zero pressure, though a cube keeps a shear stress of about 1 GPa, and aged them: it put a vacancy (neutral, and +2) or a proton at each O, or a hydride beside each metal atom, relaxed, undid that and relaxed again, and kept any form that was over 0.04 eV lower with no O–O or metal–metal bond. A wider search can still find lower ones. A sputtered or ALD film isn't made so, and its structure may differ.", "known_errors": "Such a form is almost never the stable one, and many sites have none. Of about 2,100, 99% lay over the mean of the two neighbouring charges in HSE06, and a neutral H atom by 1.7 to 3.2 eV. In eight small radicals in r²SCAN, each element's largest principal values were on average within 3% of those of PySCF with all electrons. In another, whose spin lies in a p orbital of O, r²SCAN's isotropic part there was 50% too large, and HSE06's 4%. At a Zn with spin in its d shell, the core's term that is left out can exceed the isotropic coupling. In six defects' cells in r²SCAN, four k-points moved the largest isotropic coupling by at most 3%, though in three the gap closed, so a larger cell, which wasn't tried, might not hold the electron so. LAK's and HSE06's values are at r²SCAN's structure, and would differ at their own. No second code has repeated a film.", "lab_check": "Against the largest principal values at ten nuclei, of interstitial Zn in ZnSe, H in CaF₂, muonium in MgO and the radicals ZnH, GaO and InO, HSE06's median miss was 5%, with eight within 30%, which passes our bars of 15% and three quarters. r²SCAN's was 5%, and LAK's 6%. But the only Ga and In among them, in GaO and InO, were 46 and 68% too small in HSE06, 30 and 44% in r²SCAN, and 10 and 12% in LAK. We found no measured coupling of a vacancy, or in a film.", "series": "Hyperfine couplings: single H atoms in oxygen vacancies in amorphous Ga–Zn oxide (Ga:Zn = 1:5)", "cell": {"name": "cell 7, site 113, from a later search", "atoms_with_no_defect": "Ga12 Zn60 O78", "side_Å": 12.29, "film's_density_g/cm³": 5.27}, "charge": "0", "hydrogen_is": "H on metal", "metals_about_the_vacant_site_in_the_perfect_film": "Zn5", "atoms_within_4_Å_of_the_defect_or_described_below,_by_their_numbers_in_this_cell,_xyz_in_Å": "the vacant site: 0.73 -0.15 -0.69; H 149: 0.00 0.00 0.00; Zn 27: -1.13 0.55 -1.04; Zn 24: 0.15 0.61 1.59; Zn 39: 0.52 -1.34 -2.51; Zn 70: 1.49 0.97 -2.48; Zn 54: 1.43 -2.17 0.36; O 107: 0.44 -1.34 2.05; O 86: 0.01 2.07 -1.87; O 105: 0.42 -2.77 -1.20; O 116: -1.20 -0.34 -2.79; O 119: 1.29 2.24 1.39; O 131: -2.82 1.11 -0.38; O 113: 3.23 -1.49 0.60; O 87: -1.37 1.48 2.37; Zn 12: 0.97 2.97 -0.43; Zn 49: 3.88 -0.10 -0.64; O 126: 3.32 1.30 -1.91; Zn 59: -2.95 0.72 1.59; Zn 52: -1.35 -2.17 2.29; O 81: -2.80 -1.23 1.56; O 79: 1.95 -1.92 -3.69; Zn 65: -2.43 3.14 -0.30; Zn 42: -2.76 -1.40 -3.30", "about_this_form": ["In r²SCAN this form's highest filled level lies over the conduction edge or within 0.3 eV of it, so in a larger cell the band may take its electrons.", "The perfect film here is a lower form of the cell, to which the search for this defect led."], "electrons": "one more than O²⁻, OH⁻, H⁻ and H₂ need", "spin's_spread": {"r²SCAN": 0.077, "LAK": 0.065, "HSE06": 0.054}, "atom_with_the_most_spin_in_its_sphere": {"r²SCAN": "Zn 70", "LAK": "Zn 70", "HSE06": "Zn 70"}, "nuclei,_which_are_any_H_and_the_atoms_with_the_most_spin_or_contact_density": [{"nucleus": "¹H of atom 149", "neighbours_(and_how_many_O_each_metal_has)": "Zn at 1.63 Å (3 O), Zn at 1.71 Å (3 O); nearest O at 2.49 and 2.79 Å", "spin_in_s,_p_and_d": {"r²SCAN": "0.012 0.001 0.000", "LAK": "0.012 0.001 0.000", "HSE06": "0.011 0.001 0.000"}, "isotropic_coupling_MHz": {"r²SCAN": 49.5, "LAK": 47.4, "HSE06": 41.5}, "principal_values_MHz": {"r²SCAN": [46.9, 47.2, 54.4], "LAK": [44.5, 44.7, 52.9], "HSE06": [38.1, 38.4, 48.0]}}, {"nucleus": "⁶⁷Zn of atom 70", "neighbours": "O at 1.94, 1.95 and 1.96 Å; nearest metal Zn at 2.51 Å", "from_the_defect_Å": 2.25, "in_the_perfect_film": "O at 1.93, 1.97, 2.00 and 2.04 Å; nearest metal Zn at 2.65 Å", "moved_from_there_Å": 0.27, "spin_in_s,_p_and_d": {"r²SCAN": "0.066 0.053 0.008", "LAK": "0.075 0.063 0.005", "HSE06": "0.078 0.061 0.009"}, "isotropic_coupling_MHz": {"r²SCAN": 308, "LAK": 334, "HSE06": 350}, "principal_values_MHz": {"r²SCAN": [296, 299, 327], "LAK": [321, 324, 357], "HSE06": [337, 340, 373]}}, {"nucleus": "⁶⁷Zn of atom 39", "neighbours": "O at 1.94, 1.95 and 2.00 Å; nearest metal Zn at 2.51 Å", "from_the_defect_Å": 2.19, "in_the_perfect_film": "O at 1.93, 1.94, 1.97 and 2.18 Å; nearest metal Zn at 2.65 Å", "moved_from_there_Å": 0.17, "spin_in_s,_p_and_d": {"r²SCAN": "0.047 0.039 0.017", "LAK": "0.051 0.046 0.015", "HSE06": "0.055 0.045 0.018"}, "isotropic_coupling_MHz": {"r²SCAN": 216, "LAK": 223, "HSE06": 243}, "principal_values_MHz": {"r²SCAN": [205, 210, 233], "LAK": [210, 214, 243], "HSE06": [231, 236, 263]}}, {"nucleus": "¹⁷O of atom 79", "neighbours_(and_how_many_O_each_metal_has)": "Zn at 1.94 Å (4 O), Zn at 1.95 Å (3 O), Zn at 2.00 Å (4 O), Zn at 2.09 Å (5 O)", "from_the_defect_Å": 3.69, "in_the_perfect_film": "Zn at 1.94 Å (4 O), Zn at 1.95 Å (4 O), Zn at 1.99 Å (4 O), Zn at 2.17 Å (5 O)", "moved_from_there_Å": 0.16, "spin_in_s,_p_and_d": {"r²SCAN": "0.007 0.047 0.000", "LAK": "0.007 0.051 0.000", "HSE06": "0.008 0.049 0.000"}, "isotropic_coupling_MHz": {"r²SCAN": -67.8, "LAK": -69.1, "HSE06": -72.6}, "principal_values_MHz": {"r²SCAN": [-58.3, -58.6, -86.4], "LAK": [-59.8, -59.9, -87.8], "HSE06": [-62.3, -62.8, -92.9]}}, {"nucleus": "¹⁷O of atom 116", "neighbours_(and_how_many_O_each_metal_has)": "Zn at 1.95 Å (4 O), Zn at 1.96 Å (3 O), Zn at 2.00 Å (3 O), Zn at 2.02 Å (4 O)", "from_the_defect_Å": 2.86, "in_the_perfect_film": "Zn at 1.96 Å (4 O), Zn at 1.97 Å (4 O), Zn at 1.98 Å (4 O), Zn at 2.00 Å (4 O)", "moved_from_there_Å": 0.09, "spin_in_s,_p_and_d": {"r²SCAN": "0.009 0.027 0.000", "LAK": "0.009 0.030 0.000", "HSE06": "0.010 0.029 0.000"}, "isotropic_coupling_MHz": {"r²SCAN": -81, "LAK": -82, "HSE06": -89}, "principal_values_MHz": {"r²SCAN": [-76, -76, -92], "LAK": [-76, -77, -93], "HSE06": [-83, -83, -102]}}, {"nucleus": "⁶⁷Zn of atom 24", "neighbours": "O at 1.92, 1.99 and 2.03 Å; H at 1.71 Å; nearest metal Zn at 2.93 Å", "from_the_defect_Å": 1.71, "in_the_perfect_film": "O at 1.95, 1.95, 1.96 and 2.38 Å; nearest metal Zn at 3.02 Å", "moved_from_there_Å": 0.2, "spin_in_s,_p_and_d": {"r²SCAN": "0.003 0.006 0.002", "LAK": "0.003 0.006 0.002", "HSE06": "0.004 0.006 0.002"}, "isotropic_coupling_MHz": {"r²SCAN": 13.9, "LAK": 14.5, "HSE06": 16.4}, "principal_values_MHz": {"r²SCAN": [12.5, 12.6, 16.5], "LAK": [13.1, 13.2, 17.1], "HSE06": [15.1, 15.2, 18.9]}}, {"nucleus": "⁶⁷Zn of atom 42", "neighbours": "O at 1.87, 1.91, 1.95 and 2.31 Å; nearest metal Zn at 2.59 Å", "from_the_defect_Å": 4.52, "in_the_perfect_film": "O at 1.88, 1.91, 1.96 and 2.25 Å; nearest metal Zn at 2.59 Å", "moved_from_there_Å": 0.08, "spin_in_s,_p_and_d": {"r²SCAN": "0.005 0.003 0.002", "LAK": "0.004 0.003 0.001", "HSE06": "0.004 0.003 0.001"}, "isotropic_coupling_MHz": {"r²SCAN": 22.2, "LAK": 19.6, "HSE06": 19.4}, "principal_values_MHz": {"r²SCAN": [21.3, 21.9, 23.3], "LAK": [18.7, 19.3, 20.8], "HSE06": [18.6, 19.0, 20.6]}}], "ESR_pattern's_standard_deviation_mT": {"whole": {"r²SCAN": 3.0, "LAK": 2.4, "HSE06": 2.1}, "without_the_nucleus_that_adds_most": {"r²SCAN": 2.3, "LAK": 1.9, "HSE06": 1.6}}, "run_times": ["r²SCAN single point with spin, and hyperfine couplings, in VASP (150 atoms): 997 s on 16 vCPUs (AMD EPYC).", "LAK single point with spin, and hyperfine couplings, in VASP (150 atoms): 1,030 s on 16 vCPUs (Intel Xeon).", "HSE06 single point with spin, and hyperfine couplings, in VASP (150 atoms): 3,118 s on 32 vCPUs (Intel Xeon)."]}